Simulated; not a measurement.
{"formula": "NdCoO3", "space_group": "Pnma", "property": "Bader charges", "method": {"name": "r²SCAN+U (U = 2.3 eV on Co), with Bader's analysis of the density", "program": "our DFT code", "known_error": "In our tests on ten compounds of lanthanides with 4f in the core, our DFT code's charge on the lanthanide was 0.03 to 0.08 e higher than VASP's, and no other element's differed by more."}, "notes": ["A Bader charge is not an oxidation state: in a salt it's usually smaller, and in an alloy it also counts how the atoms share the space.", "Our own script averages the atoms' charges, and gives any maximum of the density on a bond between two like atoms of a non-metal or metalloid to those atoms.", "The remaining notes are on the crystal's structure and ground state.", "A real form can lie above another if it is made at high pressure or temperature. DFT can also misrank two forms, as r²SCAN puts rutile above anatase, and hcp Co above bcc.", "Nd is calculated as trivalent, with its 4f electrons held in the core, so their moment and levels are left out. Its PAW file is pslibrary's, regenerated with an added f projector that was set by agreement with VASP.", "In a compound of low-spin Fe, Co or Ni without moments, the gap in r²SCAN+U can be too wide as well as too narrow."], "caution": "The crystal's structure or ground state is in some doubt; see the notes after the results.", "structure": {"cell": {"a": 5.334, "b": 7.549, "c": 5.354}, "sites": [["Nd", "4c", 0.0349, 0.25, 0.4929], ["Co", "4a", 0, 0, 0], ["O", "4c", 0.4924, 0.25, 0.5703], ["O", "8d", 0.2185, 0.5379, 0.7187]], "relaxed_in": "r²SCAN+U (U = 2.3 eV on Co)", "starting_structure": "a calculated one from the Materials Project"}, "values": {"mean_charges_e": {"Nd": 2.21, "Co": 1.51, "O": -1.24}, "mean_basin_volumes_Å3": {"Nd": 15.0, "Co": 7.0, "O": 10.6}}, "ground_state": {"method": "r²SCAN+U", "program": "our DFT code", "energy_above_hull_meV_per_atom": 7, "magnetic_order_without_4f_moments": "none"}, "notes_on_the_results": {"notes": ["The remaining notes are on the crystal's structure and ground state.", "The crystal lies 7 meV per atom above another structure of this formula, one built by analogy with a form of LaCoO₃, in space group R-3c."]}, "run_times": {"this_property": ["Our DFT code, r²SCAN+U single point with Bader charges (20 atoms, 200 k-points): 41 s on 4 vCPUs (AMD EPYC)."]}}